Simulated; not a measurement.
{"formula": "HgZn2Te3", "space_group": "Cc", "property": "point defect", "of": {"defect": "Sm on Hg's site"}, "method": {"name": "HSE06 supercell at one k-point, with the atoms held where r²SCAN+rVV10 left them after a search in PBEsol, and corrected for its size, with the 4f electrons of Sm held in the core, as many as Sm³⁺ has", "program": "VASP 6.6.1, with our DFT code for the band gap and the permittivities, and pydefect 0.10.1 for the correction", "known_error": "This sort of defect wasn't checked systematically, but donors' levels deeper than 0.1 eV were 0.3 eV from measured ones on average, and anion vacancies' 0.5 eV; any level at which the 4f shell of Sm gains or loses an electron is missing, and so is any charge that needs one."}, "notes": ["Charges from +1 to −1 were calculated, in a supercell of 48 atoms whose images lie 11.6 Å apart. There, at one mean-value k-point, away from Γ, VASP relaxed twelve defect structures with PBEsol, and then, with r²SCAN+rVV10, the best at each charge that the defect held. A relaxation stops, often at its first step in the second functional, once it is predicted to gain under 4 meV more in the first or 8 meV in the second, and that gain is counted. One that runs out of steps may have up to 50 meV left. The size correction (after Kumagai and Oba) uses a static permittivity of 13.3 to 13.6 by axis.", "The 4f electrons of Sm are held in the core, so any band edge, level or trapping that they would bring is left out.", "Only the nearest neighbours are listed, so longer bonds may be left out.", "A shallow level's depth isn't the hybrid's own, since the model takes its mass and permittivity from the study in r²SCAN.", "The remaining notes are on the crystal's structure and ground state.", "Without spin–orbit coupling, a narrow gap in r²SCAN+rVV10 of a compound of Sb, Te, Hg or Tl can be too wide as well as too narrow.", "With spin–orbit coupling a gap in r²SCAN+rVV10 is usually too narrow, so it needn't be nearer the real one than the gap without."], "values": {"host_band_gap_eV": 1.44, "stable_charges": [1, 0], "transition_levels": [{"charges": "+1/0", "above_valence_band_eV": 1.44, "below_conduction_band_eV": 0.0, "kind": "shallow donor"}]}, "structure": {"cell": {"a": 7.609, "b": 13.22, "c": 7.603, "beta": 109.23}, "sites": [["Hg", "4a", 0, 0.0868, 0], ["Zn", "4a", 0.0021, 0.2538, 0.5027], ["Zn", "4a", 0.0018, 0.417, 0.0013], ["Te", "4a", 0.1088, 0.418, 0.3689], ["Te", "4a", 0.1344, 0.2604, 0.871], ["Te", "4a", 0.1372, 0.0925, 0.3911]], "relaxed_in": "r²SCAN+rVV10", "starting_structure": "a calculated one from the Alexandria database"}, "ground_state": {"method": "r²SCAN+rVV10", "program": "our DFT code", "energy_above_hull_meV_per_atom": 4, "magnetic_order": "none"}, "notes_on_the_results": {"notes": ["VASP then ran HSE06 on three of the defect's structures and on the perfect cell, with the atoms held. Those are the states that were stable in r²SCAN or might become so, and the hybrid hasn't tested any other charge. The valence-band top is the perfect cell's highest level, moved by r²SCAN's step from its k-point to the true top, and the gap of 1.4 eV is HSE06's by our DFT code. These values leave out spin–orbit coupling, which narrows the ground state's gap by 0.26 eV.", "As the Fermi level rises through the gap, the defect's charge goes from +1 to 0. (+1/0) is shallow: no deeper state of its electron was found, and a hydrogen-like model with a calculated band mass of 0.095 free-electron masses binds it by under 0.01 eV. No negative state was found to be stable in the gap (though the crossing (+1/−1) lies only 0.11 eV inside the conduction band).", "Counting from the valence-band top, the study from r²SCAN+rVV10's energies, in the same gap, has (+1/−1) at 1.38 eV.", "At a charge of +1, it has 4 Te at 2.96 to 3.02 Å, where Hg had 4 Te at 2.81 Å."]}, "run_times": {"this_property": ["Our DFT code, r²SCAN single point, 2 runs (12 atoms): 9 s (3×3×3 k-mesh) and 48 s (5×5×5 k-mesh) on 4 vCPUs.", "Our DFT code, r²SCAN single point with band energies (12 atoms, 4×4×4 k-mesh, bands at 94 k-points): 43 s on 4 vCPUs (Intel Xeon 6975P-C).", "Our DFT code, r²SCAN single point with band energies (12 atoms, 4×4×4 k-mesh, bands at 5 k-points): 3 s on one H100 GPU.", "Our DFT code, HSE06 single point (12 atoms, 36 k-points): 3.5 min on 16 vCPUs (Intel Xeon).", "Our DFT code, r²SCAN single point with band energies (12 atoms, 4×4×4 k-mesh, bands at 4 k-points): 14 s on 4 vCPUs (AMD EPYC 9R45).", "Our DFT code, r²SCAN DFPT Γ-point phonons, permittivity and Born charges with their ground state (12 atoms, 4×4×4 k-mesh, further k-points of its own for the field's response): 18 min on 4 vCPUs (Intel Xeon 6975P-C).", "pydefect, finite-size charge corrections, 17 runs: 2 to 3 s each on 4 vCPUs (AMD EPYC), summing to 40 s.", "Its runs, timed or not, include those on the perfect crystal, and the semilocal search for the defect's structures."]}}